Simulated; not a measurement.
{"series": "on α-cristobalite SiO₂(101) with 4.9 single silanols per nm²: first a precursor of Si binds at O–H and loses OMe as MeOH; and in this step H₂O replaces the grafted group's OMe with OH, releasing MeOH", "what_changes": "the rest of the precursor", "about": "These values are gathered from the members' own records, and the series may have further members that aren't given here. A pair of members is compared in the methods that have both. The methods disagree on it if two put it in opposite orders, each by more than any stated margin, and it's otherwise too close to tell if one is within that margin. Signs are counted likewise. A percentage is null where the mean size is within the margin. Agreement between methods doesn't show that they're right.", "quantities": [{"quantity": "the barrier from the lowest earlier minimum on the surface to the saddle, in eV", "methods_and_checks": [{"for": ["Si(nPr)(OMe)₃"], "about": "Plane-wave PAW DFT on slabs in the DFT code, with no zero-point terms. A learned potential proposed the structures, r²SCAN+rVV10 converged them, and any other method is a single point on those. This sort of step missed our check against measurements. Against 4 measured apparent activation energies, of silanes with silica's OH and of water with Al–CH₃, with zero-point terms added, r²SCAN+rVV10 was off by 0.27 eV on average (31% of their mean size), and too low in 2. On the same structures the error was 0.26 eV (30%) in HSE06-D3(BJ), 0.28 eV (33%) in rev-vdW-DF2, 0.48 eV (56%) in RPBE. Of 5 differences over 0.3 eV between those cases, r²SCAN+rVV10 had the right sign in 3, and was off by 0.45 eV (55%) on average. One reference was measured in supercritical CO₂, and one is our slope through two measured rates. No barrier of a metal precursor, or on a nitride, was checked. As a rough test of energies, one molecule's ligand exchanges in r²SCAN+rVV10 released this share of a whole cycle's measured heat, which includes the film's condensation: 72% for Al₂O₃. RPBE has no dispersion term, so can put a state that dispersion binds, as it does a large adsorbed molecule, far too high. The methods' agreement is therefore also counted without it. A value “on a cluster” is a hybrid's on the slab, corrected to the named method on a cluster that is cut from it, and so isn't independent of that hybrid's."}, {"for": ["SiPh(OMe)₃"], "about": "Plane-wave PAW DFT on slabs in the DFT code, with no zero-point terms. A learned potential proposed the structures, r²SCAN+rVV10 converged them, and any other method is a single point on those. This sort of step missed our check against measurements. Against 4 measured apparent activation energies, of silanes with silica's OH and of water with Al–CH₃, with zero-point terms added, r²SCAN+rVV10 was off by 0.27 eV on average (31% of their mean size), and too low in 2. On the same structures the error was 0.26 eV (30%) in HSE06-D3(BJ), 0.28 eV (33%) in rev-vdW-DF2, 0.48 eV (56%) in RPBE. Of 5 differences over 0.3 eV between those cases, r²SCAN+rVV10 had the right sign in 3, and was off by 0.45 eV (55%) on average. One reference was measured in supercritical CO₂, and one is our slope through two measured rates. No barrier of a metal precursor, or on a nitride, was checked. As a rough test of energies, one molecule's ligand exchanges in r²SCAN+rVV10 released this share of a whole cycle's measured heat, which includes the film's condensation: 72% for Al₂O₃. RPBE has no dispersion term, so can put a state that dispersion binds, as it does a large adsorbed molecule, far too high. The methods' agreement is therefore also counted without it."}], "members": [{"member": "Si(nPr)(OMe)₃", "note": "Its own record lists a doubt.", "r²SCAN+rVV10": 1.3, "CCSD(T) on a cluster": 1.54, "HSE06-D3(BJ)": 1.46, "rev-vdW-DF2": 1.32, "RPBE": 1.59, "ωB97M-V": 1.49}, {"member": "SiPh(OMe)₃", "note": "Its own record lists a doubt.", "r²SCAN+rVV10": 1.22, "HSE06-D3(BJ)": 1.41, "rev-vdW-DF2": 1.2, "RPBE": 1.41, "ωB97M-V": 1.38}], "agreement": {"margin": 0.03, "all methods but CCSD(T) on a cluster and RPBE": {"on_each_member's_sign": {"agree": 2, "disagree": 0}, "on_each_pair's_order": {"agree": 1, "disagree": 0}}, "all methods": {"on_each_member's_sign": {"agree": 2, "disagree": 0}, "on_each_pair's_order": {"agree": 1, "disagree": 0}}, "HSE06-D3(BJ) against r²SCAN+rVV10": {"on_each_member's_sign": {"agree": 2, "disagree": 0}, "on_each_pair's_order": {"agree": 1, "disagree": 0}, "mean_difference": 0.175, "mean_absolute_difference_as_percent_of_the_mean_size": 13.9, "mean_absolute_difference_in_changes_between_members_as_percent_of_their_mean_size": 37.5}, "rev-vdW-DF2 against r²SCAN+rVV10": {"on_each_member's_sign": {"agree": 2, "disagree": 0}, "on_each_pair's_order": {"agree": 1, "disagree": 0}, "mean_difference": 0.0, "mean_absolute_difference_as_percent_of_the_mean_size": 1.6, "mean_absolute_difference_in_changes_between_members_as_percent_of_their_mean_size": 50.0}, "ωB97M-V against r²SCAN+rVV10": {"on_each_member's_sign": {"agree": 2, "disagree": 0}, "on_each_pair's_order": {"agree": 1, "disagree": 0}, "mean_difference": 0.175, "mean_absolute_difference_as_percent_of_the_mean_size": 13.9, "mean_absolute_difference_in_changes_between_members_as_percent_of_their_mean_size": 37.5}, "RPBE against r²SCAN+rVV10": {"on_each_member's_sign": {"agree": 2, "disagree": 0}, "on_each_pair's_order": {"agree": 1, "disagree": 0}, "mean_difference": 0.24, "mean_absolute_difference_as_percent_of_the_mean_size": 19.0, "mean_absolute_difference_in_changes_between_members_as_percent_of_their_mean_size": 125.0}}}, {"quantity": "the largest rise on the whole way from the reactants to the products, any desorption included, in eV", "methods_and_checks": [{"for": ["Si(nPr)(OMe)₃"], "about": "Plane-wave PAW DFT on slabs in the DFT code, with no zero-point terms. A learned potential proposed the structures, r²SCAN+rVV10 converged them, and any other method is a single point on those. This sort of step missed our check against measurements. Against 4 measured apparent activation energies, of silanes with silica's OH and of water with Al–CH₃, with zero-point terms added, r²SCAN+rVV10 was off by 0.27 eV on average (31% of their mean size), and too low in 2. On the same structures the error was 0.26 eV (30%) in HSE06-D3(BJ), 0.28 eV (33%) in rev-vdW-DF2, 0.48 eV (56%) in RPBE. Of 5 differences over 0.3 eV between those cases, r²SCAN+rVV10 had the right sign in 3, and was off by 0.45 eV (55%) on average. One reference was measured in supercritical CO₂, and one is our slope through two measured rates. No barrier of a metal precursor, or on a nitride, was checked. As a rough test of energies, one molecule's ligand exchanges in r²SCAN+rVV10 released this share of a whole cycle's measured heat, which includes the film's condensation: 72% for Al₂O₃. RPBE has no dispersion term, so can put a state that dispersion binds, as it does a large adsorbed molecule, far too high. The methods' agreement is therefore also counted without it. A value “on a cluster” is a hybrid's on the slab, corrected to the named method on a cluster that is cut from it, and so isn't independent of that hybrid's."}, {"for": ["SiPh(OMe)₃"], "about": "Plane-wave PAW DFT on slabs in the DFT code, with no zero-point terms. A learned potential proposed the structures, r²SCAN+rVV10 converged them, and any other method is a single point on those. This sort of step missed our check against measurements. Against 4 measured apparent activation energies, of silanes with silica's OH and of water with Al–CH₃, with zero-point terms added, r²SCAN+rVV10 was off by 0.27 eV on average (31% of their mean size), and too low in 2. On the same structures the error was 0.26 eV (30%) in HSE06-D3(BJ), 0.28 eV (33%) in rev-vdW-DF2, 0.48 eV (56%) in RPBE. Of 5 differences over 0.3 eV between those cases, r²SCAN+rVV10 had the right sign in 3, and was off by 0.45 eV (55%) on average. One reference was measured in supercritical CO₂, and one is our slope through two measured rates. No barrier of a metal precursor, or on a nitride, was checked. As a rough test of energies, one molecule's ligand exchanges in r²SCAN+rVV10 released this share of a whole cycle's measured heat, which includes the film's condensation: 72% for Al₂O₃. RPBE has no dispersion term, so can put a state that dispersion binds, as it does a large adsorbed molecule, far too high. The methods' agreement is therefore also counted without it."}], "members": [{"member": "Si(nPr)(OMe)₃", "note": "Its own record lists a doubt.", "r²SCAN+rVV10": 1.3, "CCSD(T) on a cluster": 1.54, "HSE06-D3(BJ)": 1.46, "rev-vdW-DF2": 1.32, "RPBE": 1.59, "ωB97M-V": 1.49}, {"member": "SiPh(OMe)₃", "note": "Its own record lists a doubt.", "r²SCAN+rVV10": 1.22, "HSE06-D3(BJ)": 1.41, "rev-vdW-DF2": 1.2, "RPBE": 1.41, "ωB97M-V": 1.38}], "agreement": {"margin": 0.03, "all methods but CCSD(T) on a cluster and RPBE": {"on_each_member's_sign": {"agree": 2, "disagree": 0}, "on_each_pair's_order": {"agree": 1, "disagree": 0}}, "all methods": {"on_each_member's_sign": {"agree": 2, "disagree": 0}, "on_each_pair's_order": {"agree": 1, "disagree": 0}}, "HSE06-D3(BJ) against r²SCAN+rVV10": {"on_each_member's_sign": {"agree": 2, "disagree": 0}, "on_each_pair's_order": {"agree": 1, "disagree": 0}, "mean_difference": 0.175, "mean_absolute_difference_as_percent_of_the_mean_size": 13.9, "mean_absolute_difference_in_changes_between_members_as_percent_of_their_mean_size": 37.5}, "rev-vdW-DF2 against r²SCAN+rVV10": {"on_each_member's_sign": {"agree": 2, "disagree": 0}, "on_each_pair's_order": {"agree": 1, "disagree": 0}, "mean_difference": 0.0, "mean_absolute_difference_as_percent_of_the_mean_size": 1.6, "mean_absolute_difference_in_changes_between_members_as_percent_of_their_mean_size": 50.0}, "ωB97M-V against r²SCAN+rVV10": {"on_each_member's_sign": {"agree": 2, "disagree": 0}, "on_each_pair's_order": {"agree": 1, "disagree": 0}, "mean_difference": 0.175, "mean_absolute_difference_as_percent_of_the_mean_size": 13.9, "mean_absolute_difference_in_changes_between_members_as_percent_of_their_mean_size": 37.5}, "RPBE against r²SCAN+rVV10": {"on_each_member's_sign": {"agree": 2, "disagree": 0}, "on_each_pair's_order": {"agree": 1, "disagree": 0}, "mean_difference": 0.24, "mean_absolute_difference_as_percent_of_the_mean_size": 19.0, "mean_absolute_difference_in_changes_between_members_as_percent_of_their_mean_size": 125.0}}}, {"quantity": "the saddle's energy from the gas, in eV", "methods_and_checks": [{"for": ["Si(nPr)(OMe)₃"], "about": "Plane-wave PAW DFT on slabs in the DFT code, with no zero-point terms. A learned potential proposed the structures, r²SCAN+rVV10 converged them, and any other method is a single point on those. This sort of step missed our check against measurements. Against 4 measured apparent activation energies, of silanes with silica's OH and of water with Al–CH₃, with zero-point terms added, r²SCAN+rVV10 was off by 0.27 eV on average (31% of their mean size), and too low in 2. On the same structures the error was 0.26 eV (30%) in HSE06-D3(BJ), 0.28 eV (33%) in rev-vdW-DF2, 0.48 eV (56%) in RPBE. Of 5 differences over 0.3 eV between those cases, r²SCAN+rVV10 had the right sign in 3, and was off by 0.45 eV (55%) on average. One reference was measured in supercritical CO₂, and one is our slope through two measured rates. No barrier of a metal precursor, or on a nitride, was checked. As a rough test of energies, one molecule's ligand exchanges in r²SCAN+rVV10 released this share of a whole cycle's measured heat, which includes the film's condensation: 72% for Al₂O₃. RPBE has no dispersion term, so can put a state that dispersion binds, as it does a large adsorbed molecule, far too high. The methods' agreement is therefore also counted without it. A value “on a cluster” is a hybrid's on the slab, corrected to the named method on a cluster that is cut from it, and so isn't independent of that hybrid's."}, {"for": ["SiPh(OMe)₃"], "about": "Plane-wave PAW DFT on slabs in the DFT code, with no zero-point terms. A learned potential proposed the structures, r²SCAN+rVV10 converged them, and any other method is a single point on those. This sort of step missed our check against measurements. Against 4 measured apparent activation energies, of silanes with silica's OH and of water with Al–CH₃, with zero-point terms added, r²SCAN+rVV10 was off by 0.27 eV on average (31% of their mean size), and too low in 2. On the same structures the error was 0.26 eV (30%) in HSE06-D3(BJ), 0.28 eV (33%) in rev-vdW-DF2, 0.48 eV (56%) in RPBE. Of 5 differences over 0.3 eV between those cases, r²SCAN+rVV10 had the right sign in 3, and was off by 0.45 eV (55%) on average. One reference was measured in supercritical CO₂, and one is our slope through two measured rates. No barrier of a metal precursor, or on a nitride, was checked. As a rough test of energies, one molecule's ligand exchanges in r²SCAN+rVV10 released this share of a whole cycle's measured heat, which includes the film's condensation: 72% for Al₂O₃. RPBE has no dispersion term, so can put a state that dispersion binds, as it does a large adsorbed molecule, far too high. The methods' agreement is therefore also counted without it."}], "members": [{"member": "Si(nPr)(OMe)₃", "note": "Its own record lists a doubt.", "r²SCAN+rVV10": 0.55, "CCSD(T) on a cluster": 0.88, "HSE06-D3(BJ)": 0.75, "rev-vdW-DF2": 0.62, "RPBE": 1.26, "ωB97M-V": 0.83}, {"member": "SiPh(OMe)₃", "note": "Its own record lists a doubt.", "r²SCAN+rVV10": 0.41, "HSE06-D3(BJ)": 0.62, "rev-vdW-DF2": 0.48, "RPBE": 1.17, "ωB97M-V": 0.63}], "agreement": {"margin": 0.03, "all methods but CCSD(T) on a cluster and RPBE": {"on_each_member's_sign": {"agree": 2, "disagree": 0}, "on_each_pair's_order": {"agree": 1, "disagree": 0}}, "all methods": {"on_each_member's_sign": {"agree": 2, "disagree": 0}, "on_each_pair's_order": {"agree": 1, "disagree": 0}}, "HSE06-D3(BJ) against r²SCAN+rVV10": {"on_each_member's_sign": {"agree": 2, "disagree": 0}, "on_each_pair's_order": {"agree": 1, "disagree": 0}, "mean_difference": 0.205, "mean_absolute_difference_as_percent_of_the_mean_size": 42.7, "mean_absolute_difference_in_changes_between_members_as_percent_of_their_mean_size": 7.1}, "rev-vdW-DF2 against r²SCAN+rVV10": {"on_each_member's_sign": {"agree": 2, "disagree": 0}, "on_each_pair's_order": {"agree": 1, "disagree": 0}, "mean_difference": 0.07, "mean_absolute_difference_as_percent_of_the_mean_size": 14.6, "mean_absolute_difference_in_changes_between_members_as_percent_of_their_mean_size": 0.0}, "ωB97M-V against r²SCAN+rVV10": {"on_each_member's_sign": {"agree": 2, "disagree": 0}, "on_each_pair's_order": {"agree": 1, "disagree": 0}, "mean_difference": 0.25, "mean_absolute_difference_as_percent_of_the_mean_size": 52.1, "mean_absolute_difference_in_changes_between_members_as_percent_of_their_mean_size": 42.9}, "RPBE against r²SCAN+rVV10": {"on_each_member's_sign": {"agree": 2, "disagree": 0}, "on_each_pair's_order": {"agree": 1, "disagree": 0}, "mean_difference": 0.735, "mean_absolute_difference_as_percent_of_the_mean_size": 153.1, "mean_absolute_difference_in_changes_between_members_as_percent_of_their_mean_size": 35.7}}}, {"quantity": "the adsorption energy, in eV", "methods_and_checks": [{"for": ["Si(nPr)(OMe)₃"], "about": "Plane-wave PAW DFT on slabs in the DFT code, with no zero-point terms. A learned potential proposed the structures, r²SCAN+rVV10 converged them, and any other method is a single point on those. This sort of step missed our check against measurements. Against 4 measured apparent activation energies, of silanes with silica's OH and of water with Al–CH₃, with zero-point terms added, r²SCAN+rVV10 was off by 0.27 eV on average (31% of their mean size), and too low in 2. On the same structures the error was 0.26 eV (30%) in HSE06-D3(BJ), 0.28 eV (33%) in rev-vdW-DF2, 0.48 eV (56%) in RPBE. Of 5 differences over 0.3 eV between those cases, r²SCAN+rVV10 had the right sign in 3, and was off by 0.45 eV (55%) on average. One reference was measured in supercritical CO₂, and one is our slope through two measured rates. No barrier of a metal precursor, or on a nitride, was checked. As a rough test of energies, one molecule's ligand exchanges in r²SCAN+rVV10 released this share of a whole cycle's measured heat, which includes the film's condensation: 72% for Al₂O₃. RPBE has no dispersion term, so can put a state that dispersion binds, as it does a large adsorbed molecule, far too high. The methods' agreement is therefore also counted without it. A value “on a cluster” is a hybrid's on the slab, corrected to the named method on a cluster that is cut from it, and so isn't independent of that hybrid's."}, {"for": ["SiPh(OMe)₃"], "about": "Plane-wave PAW DFT on slabs in the DFT code, with no zero-point terms. A learned potential proposed the structures, r²SCAN+rVV10 converged them, and any other method is a single point on those. This sort of step missed our check against measurements. Against 4 measured apparent activation energies, of silanes with silica's OH and of water with Al–CH₃, with zero-point terms added, r²SCAN+rVV10 was off by 0.27 eV on average (31% of their mean size), and too low in 2. On the same structures the error was 0.26 eV (30%) in HSE06-D3(BJ), 0.28 eV (33%) in rev-vdW-DF2, 0.48 eV (56%) in RPBE. Of 5 differences over 0.3 eV between those cases, r²SCAN+rVV10 had the right sign in 3, and was off by 0.45 eV (55%) on average. One reference was measured in supercritical CO₂, and one is our slope through two measured rates. No barrier of a metal precursor, or on a nitride, was checked. As a rough test of energies, one molecule's ligand exchanges in r²SCAN+rVV10 released this share of a whole cycle's measured heat, which includes the film's condensation: 72% for Al₂O₃. RPBE has no dispersion term, so can put a state that dispersion binds, as it does a large adsorbed molecule, far too high. The methods' agreement is therefore also counted without it."}], "members": [{"member": "Si(nPr)(OMe)₃", "note": "Its own record lists a doubt.", "r²SCAN+rVV10": -0.75, "CCSD(T) on a cluster": -0.66, "HSE06-D3(BJ)": -0.71, "rev-vdW-DF2": -0.69, "RPBE": -0.33, "ωB97M-V": -0.66}, {"member": "SiPh(OMe)₃", "note": "Its own record lists a doubt.", "r²SCAN+rVV10": -0.8, "HSE06-D3(BJ)": -0.8, "rev-vdW-DF2": -0.72, "RPBE": -0.24, "ωB97M-V": -0.75}], "agreement": {"margin": 0.03, "all methods but CCSD(T) on a cluster and RPBE": {"on_each_member's_sign": {"agree": 2, "disagree": 0}, "on_each_pair's_order": {"agree": 0, "disagree": 0, "too_close_to_tell": 1}}, "all methods": {"on_each_member's_sign": {"agree": 2, "disagree": 0}, "on_each_pair's_order": {"agree": 0, "disagree": 1}}, "HSE06-D3(BJ) against r²SCAN+rVV10": {"on_each_member's_sign": {"agree": 2, "disagree": 0}, "on_each_pair's_order": {"agree": 1, "disagree": 0}, "mean_difference": 0.02, "mean_absolute_difference_as_percent_of_the_mean_size": 2.6, "mean_absolute_difference_in_changes_between_members_as_percent_of_their_mean_size": 80.0}, "rev-vdW-DF2 against r²SCAN+rVV10": {"on_each_member's_sign": {"agree": 2, "disagree": 0}, "on_each_pair's_order": {"agree": 0, "disagree": 0, "too_close_to_tell": 1}, "mean_difference": 0.07, "mean_absolute_difference_as_percent_of_the_mean_size": 9.0, "mean_absolute_difference_in_changes_between_members_as_percent_of_their_mean_size": 40.0}, "ωB97M-V against r²SCAN+rVV10": {"on_each_member's_sign": {"agree": 2, "disagree": 0}, "on_each_pair's_order": {"agree": 1, "disagree": 0}, "mean_difference": 0.07, "mean_absolute_difference_as_percent_of_the_mean_size": 9.0, "mean_absolute_difference_in_changes_between_members_as_percent_of_their_mean_size": 80.0}, "RPBE against r²SCAN+rVV10": {"on_each_member's_sign": {"agree": 2, "disagree": 0}, "on_each_pair's_order": {"agree": 0, "disagree": 1}, "mean_difference": 0.49, "mean_absolute_difference_as_percent_of_the_mean_size": 63.2, "mean_absolute_difference_in_changes_between_members_as_percent_of_their_mean_size": 280.0}}}, {"quantity": "the reaction energy, in eV", "methods_and_checks": [{"for": ["Si(nPr)(OMe)₃"], "about": "Plane-wave PAW DFT on slabs in the DFT code, with no zero-point terms. A learned potential proposed the structures, r²SCAN+rVV10 converged them, and any other method is a single point on those. This sort of step missed our check against measurements. Against 4 measured apparent activation energies, of silanes with silica's OH and of water with Al–CH₃, with zero-point terms added, r²SCAN+rVV10 was off by 0.27 eV on average (31% of their mean size), and too low in 2. On the same structures the error was 0.26 eV (30%) in HSE06-D3(BJ), 0.28 eV (33%) in rev-vdW-DF2, 0.48 eV (56%) in RPBE. Of 5 differences over 0.3 eV between those cases, r²SCAN+rVV10 had the right sign in 3, and was off by 0.45 eV (55%) on average. One reference was measured in supercritical CO₂, and one is our slope through two measured rates. No barrier of a metal precursor, or on a nitride, was checked. As a rough test of energies, one molecule's ligand exchanges in r²SCAN+rVV10 released this share of a whole cycle's measured heat, which includes the film's condensation: 72% for Al₂O₃. RPBE has no dispersion term, so can put a state that dispersion binds, as it does a large adsorbed molecule, far too high. The methods' agreement is therefore also counted without it. A value “on a cluster” is a hybrid's on the slab, corrected to the named method on a cluster that is cut from it, and so isn't independent of that hybrid's."}, {"for": ["SiPh(OMe)₃"], "about": "Plane-wave PAW DFT on slabs in the DFT code, with no zero-point terms. A learned potential proposed the structures, r²SCAN+rVV10 converged them, and any other method is a single point on those. This sort of step missed our check against measurements. Against 4 measured apparent activation energies, of silanes with silica's OH and of water with Al–CH₃, with zero-point terms added, r²SCAN+rVV10 was off by 0.27 eV on average (31% of their mean size), and too low in 2. On the same structures the error was 0.26 eV (30%) in HSE06-D3(BJ), 0.28 eV (33%) in rev-vdW-DF2, 0.48 eV (56%) in RPBE. Of 5 differences over 0.3 eV between those cases, r²SCAN+rVV10 had the right sign in 3, and was off by 0.45 eV (55%) on average. One reference was measured in supercritical CO₂, and one is our slope through two measured rates. No barrier of a metal precursor, or on a nitride, was checked. As a rough test of energies, one molecule's ligand exchanges in r²SCAN+rVV10 released this share of a whole cycle's measured heat, which includes the film's condensation: 72% for Al₂O₃. RPBE has no dispersion term, so can put a state that dispersion binds, as it does a large adsorbed molecule, far too high. The methods' agreement is therefore also counted without it."}], "members": [{"member": "Si(nPr)(OMe)₃", "note": "Its own record lists a doubt.", "r²SCAN+rVV10": -0.04, "HSE06-D3(BJ)": -0.03, "rev-vdW-DF2": -0.02, "RPBE": -0.16, "ωB97M-V": -0.02}, {"member": "SiPh(OMe)₃", "note": "Its own record lists a doubt.", "r²SCAN+rVV10": -0.05, "HSE06-D3(BJ)": -0.04, "rev-vdW-DF2": -0.03, "RPBE": -0.16, "ωB97M-V": -0.03}], "agreement": {"margin": 0.03, "all methods but RPBE": {"on_each_member's_sign": {"agree": 0, "disagree": 0, "too_close_to_tell": 2}, "on_each_pair's_order": {"agree": 0, "disagree": 0, "too_close_to_tell": 1}}, "all methods": {"on_each_member's_sign": {"agree": 0, "disagree": 0, "too_close_to_tell": 2}, "on_each_pair's_order": {"agree": 0, "disagree": 0, "too_close_to_tell": 1}}, "HSE06-D3(BJ) against r²SCAN+rVV10": {"on_each_member's_sign": {"agree": 1, "disagree": 0, "too_close_to_tell": 1}, "on_each_pair's_order": {"agree": 0, "disagree": 0, "too_close_to_tell": 1}, "mean_difference": 0.01, "mean_absolute_difference_as_percent_of_the_mean_size": 22.2, "mean_absolute_difference_in_changes_between_members_as_percent_of_their_mean_size": null}, "rev-vdW-DF2 against r²SCAN+rVV10": {"on_each_member's_sign": {"agree": 0, "disagree": 0, "too_close_to_tell": 2}, "on_each_pair's_order": {"agree": 0, "disagree": 0, "too_close_to_tell": 1}, "mean_difference": 0.02, "mean_absolute_difference_as_percent_of_the_mean_size": 44.4, "mean_absolute_difference_in_changes_between_members_as_percent_of_their_mean_size": null}, "ωB97M-V against r²SCAN+rVV10": {"on_each_member's_sign": {"agree": 0, "disagree": 0, "too_close_to_tell": 2}, "on_each_pair's_order": {"agree": 0, "disagree": 0, "too_close_to_tell": 1}, "mean_difference": 0.02, "mean_absolute_difference_as_percent_of_the_mean_size": 44.4, "mean_absolute_difference_in_changes_between_members_as_percent_of_their_mean_size": null}, "RPBE against r²SCAN+rVV10": {"on_each_member's_sign": {"agree": 2, "disagree": 0}, "on_each_pair's_order": {"agree": 0, "disagree": 0, "too_close_to_tell": 1}, "mean_difference": -0.115, "mean_absolute_difference_as_percent_of_the_mean_size": 255.6, "mean_absolute_difference_in_changes_between_members_as_percent_of_their_mean_size": null}}}]}